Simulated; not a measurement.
{"formula": "MnZrSe3", "space_group": "C2/m", "property": "Bader charges", "method": {"name": "r²SCAN, with Bader's analysis of the density", "program": "our DFT code", "known_error": "In our tests on over 100 crystals, our DFT code's and VASP's mean charges of an element differed by 0.01 e in the median, and by about 0.3 e at most, in perchlorates, where our DFT code's match a calculation with all the electrons."}, "notes": ["A Bader charge is not an oxidation state: in a salt it's usually smaller, and in an alloy it also counts how the atoms share the space.", "Our own script averages the atoms' charges, and gives any maximum of the density on a bond between two like atoms of a non-metal or metalloid to those atoms.", "The remaining notes are on the crystal's structure and ground state.", "r²SCAN can choose the wrong magnetic order, or give one to a crystal that really has none."], "caution": "The crystal's structure or ground state is in some doubt; see the notes after the results.", "structure": {"cell": {"a": 6.604, "b": 11.887, "c": 6.619, "beta": 109.81}, "sites": [["Mn", "4g", 0, 0.1636, 0], ["Zr", "4h", 0, 0.3391, 0.5], ["Se", "4i", 0.2522, 0, 0.2524], ["Se", "8j", 0.2459, 0.3201, 0.2496]], "relaxed_in": "r²SCAN", "starting_structure": "a calculated one from the Alexandria database"}, "values": {"mean_charges_e": {"Mn": 1.21, "Zr": 2.05, "Se": -1.09}, "mean_basin_volumes_Å3": {"Mn": 12.4, "Zr": 13.5, "Se": 32.1}}, "ground_state": {"method": "r²SCAN", "program": "our DFT code", "energy_above_hull_meV_per_atom": 85, "magnetic_order": "antiferromagnetic"}, "notes_on_the_results": {"notes": ["The remaining notes are on the crystal's structure and ground state.", "Without a U, the gap in r²SCAN of a compound with moments on an open d shell can be several times too narrow."]}, "run_times": {"this_property": ["Our DFT code, r²SCAN single point with Bader charges (20 atoms, 96 k-points, spin-polarised): 68 s on 16 vCPUs (AMD EPYC)."]}}